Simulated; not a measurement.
{"material": "amorphous SiO₂/largely crystalline HfO₂ with an oxide layer of 50% B and 50% Sc, at 10.9×10¹⁴ cations/cm²", "family": "thinner and thicker dipole layers between amorphous silica and largely crystalline hafnia", "design": {"dopant": "Sc", "codopant": "B", "share": 50, "cations": 12}, "added_cations_1e14_per_cm2": {"B": 5.44, "Sc": 5.44}, "method": "Learned potentials made this structure. NEP89 quenched the two films, and PET-MAD relaxed them, and then, with every mass set to 25 u, melted the middle of the stack at 5000 K, held it at 3200 K for 4.5 ps, cooled it to 1400 K in 9 ps and then to 100 K, and relaxed it. r²SCAN at 500 eV (PAW, Γ point, dipole correction) then relaxed it for up to 12 steps, towards 0.12 eV/Å. Atoms tagged 0 stayed where the potentials put them, and those tagged 2 moved as one body. The undoped stacks' and crystalline oxides' values were calculated beforehand in the DFT code, with the same PAW files. A threshold shift is the vacuum step of a blank, which is the same stack with a layer of HfO₂, less this stack's. The blank's layer has as many cations as this one. What HSE06 adds to the blank is taken from a blank with eight. No cell was tested for whether bonds still join the silica to the hafnia.", "check_against_measurements": "At this dose the method failed its check. With La, Al and Y, mean shifts from the blank were 0.37 V off, where predicting no shift gives 0.29, though the three came out in the measured order. From the stack with no layer, which wasn't the check's zero, they were 0.20 V off. The measured values were interpolated or scaled from other doses, and the other elements and quantities are unchecked at this one. No measured shift was compared for B. Measured with Sc alone, in other stacks: −0.05 V for a whole film of its oxide, with fixed charge taken out (Adachi et al., ECS Transactions 11(4), 157, 2007).", "limits": "There is no silicon channel, gate metal or fixed charge, and the layer was put at the interface by hand. The potentials have no explicit long-range electrostatics. PET-MAD's energies favour large dipoles more than r²SCAN's do, so it probably exaggerates differences between layers. The slab's free faces can set its gap. The melt's height is fixed by an assumed volume for each oxide, which the added thickness mostly repeats.", "note": "This is one small glass. Its step scatters from glass to glass by 0.6 to 1.2 V, depending on the layer, so only the mean of many is a prediction. A state's shares are as the DFT code divides it among the atoms, and another division would give other shares.", "zero_of_the_shifts": "The blank only adds HfO₂ to HfO₂, which should shift nothing, yet its vacuum step lies 0.41 ± 0.05 V from that of the stack with no layer, for an unknown cause. So the zero of these shifts is unsure by about that much, and those from the blank were mostly more negative than the measured ones. This layer's mean shift is negative from the blank and positive from the stack with no layer, so the calculation doesn't show which way it moves a threshold.", "threshold_shift_of_all_cells_V": {"mean": -0.246, "standard_error": 0.081, "cells": 127, "mean_from_the_stack_with_no_layer": 0.161}, "r2SCAN": {"vacuum_step_hafnia_less_silica_eV": -1.647, "slab_gap_eV": 4.081, "highest_filled_state_shares": {"Si": 0.01, "O": 0.92, "Hf": 0.0, "Sc": 0.02, "B": 0.04}, "lowest_empty_state_shares": {"Si": 0.01, "O": 0.28, "Hf": 0.07, "Sc": 0.64, "B": 0.0}, "threshold_shift_V": -0.429, "largest_force_left_eV_per_angstrom": 0.115, "dopants": {"B": {"effective_coordination_number": 3.11, "oxygen_bond_angstrom": 1.387, "share_of_its_oxygens_on_Si": 0.28, "share_of_its_oxygens_on_Hf": 0.39}, "Sc": {"effective_coordination_number": 4.88, "oxygen_bond_angstrom": 2.088, "share_of_its_oxygens_on_Si": 0.29, "share_of_its_oxygens_on_Hf": 0.58}}, "Si_O_Si_bridges": 42, "oxygens_on_one_Si": 12, "O_O_bonds": 0}, "structure_from_the_learned_potentials": {"cell_angstrom": [10.5, 10.5, 30.0], "elements": "Si Si Si O O Si O Si O O O O O Si O Si O Si O O O Si O O Si O O O O O Si Si Si O Si Si O Si O O O O Si O Si O O O O O Si Si O O O Si Si O O O Si O O Si O O O O O O O O Hf O O O Hf O O O O O O O O O O O Hf Hf O O O O Hf O Hf Hf Hf Hf Hf O O O O Hf O Hf O Hf Hf O O O O Hf O O Hf O Hf Hf Hf O O Hf Hf O Hf Hf O O O O Hf O O O O O O O O O O Sc O O Sc O B B O O O B O B Sc O O Sc O O B B O Sc O O O Sc O O", "tags": "100000100111101010100010000011111100110000011010001111111110111101101000122212212212222111111221112121211212122211211122211221112212212111221221111111111111111111111111111111", "positions_angstrom": [[3.027, 5.312, 11.406], [4.351, 6.326, 9.056], [2.448, 8.462, 8.207], [2.838, 4.144, 6.367], [7.627, 9.33, 5.51], [5.653, 1.527, 7.957], [5.13, 0.754, 9.272], [7.677, 0.293, 6.204], [6.146, 0.677, 6.637], [1.758, 4.655, 14.441], [8.713, 5.531, 12.52], [4.13, 6.175, 10.634], [3.251, 9.588, 13.496], [7.079, 5.138, 6.31], [5.146, 1.72, 17.165], [1.261, 4.443, 6.617], [1.212, 2.778, 10.42], [0.442, 7.311, 6.558], [4.233, 9.287, 11.001], [1.574, 8.473, 6.824], [0.241, 3.421, 5.816], [9.214, 2.897, 6.132], [7.406, 9.959, 11.202], [8.537, 1.519, 5.473], [8.112, 7.9, 6.14], [5.745, 7.101, 8.898], [7.882, 7.853, 7.76], [10.353, 6.924, 8.009], [1.825, 2.289, 13.018], [8.666, 9.442, 15.72], [10.45, 7.808, 9.458], [8.955, 10.215, 10.709], [9.117, 5.776, 10.999], [10.231, 6.928, 10.798], [7.291, 6.694, 8.75], [4.309, 4.074, 7.046], [7.847, 6.403, 10.215], [4.579, 9.327, 12.61], [3.362, 9.729, 8.555], [4.557, 2.524, 7.358], [8.149, 4.062, 5.748], [8.451, 0.153, 7.622], [8.473, 1.536, 8.49], [9.823, 10.379, 12.078], [3.898, 10.462, 9.939], [7.405, 5.312, 7.901], [1.445, 8.393, 9.478], [3.285, 7.091, 8.122], [7.002, 2.208, 8.56], [9.685, 7.836, 5.705], [4.436, 3.907, 15.748], [1.969, 3.039, 14.452], [9.702, 4.455, 10.259], [2.894, 6.182, 12.769], [5.541, 9.46, 18.462], [0.984, 1.743, 17.026], [2.399, 2.412, 11.471], [9.038, 1.144, 9.94], [4.362, 5.346, 14.814], [4.376, 4.826, 8.48], [2.805, 5.875, 14.333], [3.402, 3.727, 11.612], [1.686, 5.31, 10.53], [0.74, 4.201, 9.807], [0.984, 4.418, 8.237], [3.06, 1.08, 10.825], [3.501, 2.836, 14.956], [9.368, 2.627, 7.73], [8.794, 2.812, 19.233], [7.318, 6.586, 5.575], [1.026, 5.926, 5.979], [5.529, 4.662, 6.12], [1.493, 9.799, 20.503], [3.91, 6.316, 22.704], [6.397, 1.07, 24.463], [3.91, 9.816, 22.706], [7.035, 2.963, 20.441], [6.439, 6.316, 22.507], [1.192, 6.312, 22.528], [5.408, 4.59, 20.925], [6.396, 4.568, 24.461], [3.598, 1.062, 24.524], [6.103, 3.403, 18.82], [8.837, 8.064, 24.527], [1.152, 4.563, 24.484], [6.397, 8.073, 24.457], [9.166, 2.809, 22.712], [0.09, 1.079, 20.774], [6.602, 9.774, 20.292], [4.008, 7.942, 19.073], [0.089, 8.041, 20.899], [0.168, 6.412, 18.848], [2.703, 4.563, 20.389], [6.439, 9.823, 22.503], [2.449, 6.313, 24.107], [7.262, 1.363, 16.202], [1.489, 6.267, 20.38], [9.324, 4.753, 19.061], [10.284, 1.061, 23.007], [9.358, 0.877, 19.11], [7.69, 9.814, 24.091], [8.032, 6.398, 18.699], [1.193, 9.814, 22.526], [7.966, 4.77, 20.636], [9.134, 4.576, 17.073], [2.448, 2.812, 24.107], [8.046, 9.809, 18.497], [10.281, 4.561, 23.009], [6.626, 7.654, 16.277], [7.69, 6.314, 24.094], [2.448, 9.813, 24.108], [9.166, 9.812, 22.71], [7.792, 8.148, 20.553], [5.085, 0.896, 20.784], [6.441, 2.812, 22.504], [1.674, 2.789, 20.434], [2.606, 1.066, 21.156], [2.204, 0.713, 16.669], [7.689, 2.81, 24.093], [3.597, 8.063, 24.523], [5.028, 4.566, 22.988], [4.354, 4.306, 19.093], [6.664, 6.371, 20.384], [1.194, 2.808, 22.525], [3.912, 2.815, 22.708], [6.866, 9.642, 16.678], [3.983, 0.206, 17.504], [5.216, 6.289, 18.941], [5.027, 8.067, 22.985], [5.029, 1.066, 22.987], [2.599, 8.043, 20.536], [1.153, 8.065, 24.484], [8.836, 4.56, 24.525], [2.638, 6.464, 18.577], [10.282, 8.064, 23.009], [9.933, 1.245, 17.098], [0.208, 9.719, 18.941], [3.321, 10.308, 19.425], [1.153, 1.065, 24.484], [8.839, 1.06, 24.526], [0.204, 4.486, 20.698], [9.167, 6.313, 22.715], [3.596, 4.565, 24.522], [9.927, 1.091, 14.14], [5.331, 7.995, 13.172], [1.431, 7.317, 17.181], [3.826, 4.31, 17.152], [7.849, 0.738, 13.162], [5.934, 6.883, 14.581], [2.405, 7.098, 15.288], [9.817, 8.809, 16.031], [6.162, 2.153, 16.389], [9.447, 9.062, 9.698], [7.666, 5.865, 14.595], [3.582, 2.303, 19.482], [9.243, 0.564, 13.137], [9.734, 7.645, 16.863], [6.959, 0.08, 12.353], [9.344, 8.095, 19.222], [0.62, 9.054, 15.71], [4.924, 9.861, 15.949], [9.049, 2.274, 15.394], [5.983, 3.381, 15.734], [7.726, 0.952, 20.46], [8.411, 4.999, 13.762], [3.748, 1.06, 20.253], [0.907, 2.662, 15.65], [8.235, 6.24, 16.622], [5.263, 8.115, 20.802], [2.956, 8.712, 17.369], [8.797, 3.806, 14.181], [2.558, 9.306, 15.255], [1.101, 2.473, 18.482], [5.663, 0.053, 12.751]]}, "structure_after_r2SCAN": {"cell_angstrom": [10.5, 10.5, 30.0], "elements": "Si Si Si O O Si O Si O O O O O Si O Si O Si O O O Si O O Si O O O O O Si Si Si O Si Si O Si O O O O Si O Si O O O O O Si Si O O O Si Si O O O Si O O Si O O O O O O O O Hf O O O Hf O O O O O O O O O O O Hf Hf O O O O Hf O Hf Hf Hf Hf Hf O O O O Hf O Hf O Hf Hf O O O O Hf O O Hf O Hf Hf Hf O O Hf Hf O Hf Hf O O O O Hf O O O O O O O O O O Sc O O Sc O B B O O O B O B Sc O O Sc O O B B O Sc O O O Sc O O", "tags": "100000100111101010100010000011111100110000011010001111111110111101101000122212212212222111111221112121211212122211211122211221112212212111221221111111111111111111111111111111", "positions_angstrom": [[3.054, 5.156, 11.35], [4.351, 6.326, 9.056], [2.448, 8.462, 8.207], [2.838, 4.144, 6.367], [7.627, 9.33, 5.51], [5.653, 1.527, 7.957], [5.175, 0.716, 9.26], [7.677, 0.293, 6.204], [6.146, 0.677, 6.637], [1.898, 4.325, 14.44], [8.779, 5.375, 12.454], [4.103, 6.114, 10.619], [3.364, 9.237, 13.376], [7.079, 5.138, 6.31], [5.257, 1.241, 16.886], [1.261, 4.443, 6.617], [1.246, 2.655, 10.294], [0.442, 7.311, 6.558], [4.4, 9.172, 10.923], [1.574, 8.473, 6.824], [0.241, 3.421, 5.816], [9.214, 2.897, 6.132], [7.455, 9.891, 11.171], [8.537, 1.519, 5.473], [8.112, 7.9, 6.14], [5.745, 7.101, 8.898], [7.882, 7.853, 7.76], [10.353, 6.924, 8.009], [1.81, 2.102, 12.876], [8.812, 8.926, 15.534], [10.474, 7.774, 9.456], [8.991, 10.174, 10.667], [9.138, 5.697, 10.939], [10.244, 6.861, 10.768], [7.291, 6.694, 8.75], [4.309, 4.074, 7.046], [7.856, 6.362, 10.205], [4.731, 9.072, 12.534], [3.362, 9.729, 8.555], [4.557, 2.524, 7.358], [8.149, 4.062, 5.748], [8.451, 0.153, 7.622], [8.473, 1.536, 8.49], [9.895, 10.283, 12.012], [3.981, 10.373, 9.925], [7.405, 5.312, 7.901], [1.466, 8.36, 9.49], [3.285, 7.091, 8.122], [7.002, 2.208, 8.56], [9.685, 7.836, 5.705], [4.629, 3.444, 15.509], [2.078, 2.71, 14.343], [9.698, 4.37, 10.197], [2.972, 5.933, 12.762], [5.743, 8.968, 18.285], [1.156, 1.261, 16.848], [2.414, 2.274, 11.36], [9.044, 1.123, 9.932], [4.537, 4.926, 14.645], [4.376, 4.826, 8.48], [2.972, 5.503, 14.286], [3.441, 3.569, 11.493], [1.66, 5.184, 10.575], [0.739, 4.107, 9.781], [0.984, 4.418, 8.237], [3.091, 0.93, 10.795], [3.64, 2.437, 14.705], [9.368, 2.627, 7.73], [9.01, 2.227, 19.054], [7.318, 6.586, 5.575], [1.026, 5.926, 5.979], [5.529, 4.662, 6.12], [1.718, 9.224, 20.303], [4.143, 5.738, 22.492], [6.63, 0.491, 24.251], [4.143, 9.237, 22.494], [7.256, 2.375, 20.239], [6.672, 5.738, 22.294], [1.425, 5.734, 22.315], [5.639, 3.989, 20.705], [6.629, 3.989, 24.248], [3.831, 0.484, 24.312], [6.332, 2.796, 18.602], [9.07, 7.485, 24.314], [1.385, 3.984, 24.271], [6.63, 7.494, 24.244], [9.4, 2.231, 22.5], [0.328, 0.49, 20.552], [6.821, 9.204, 20.093], [4.206, 7.401, 18.882], [0.31, 7.456, 20.68], [0.342, 5.824, 18.632], [2.932, 3.994, 20.143], [6.672, 9.244, 22.29], [2.682, 5.735, 23.895], [7.448, 0.914, 16.097], [1.694, 5.698, 20.153], [9.521, 4.16, 18.851], [10.517, 0.482, 22.795], [9.575, 0.296, 18.909], [7.923, 9.236, 23.879], [8.215, 5.807, 18.488], [1.427, 9.236, 22.314], [8.187, 4.196, 20.422], [9.213, 3.946, 16.839], [2.682, 2.233, 23.894], [8.257, 9.24, 18.309], [10.514, 3.982, 22.797], [6.79, 7.189, 16.141], [7.923, 5.735, 23.882], [2.682, 9.235, 23.895], [9.399, 9.233, 22.498], [8.004, 7.562, 20.346], [5.312, 0.35, 20.59], [6.674, 2.234, 22.292], [1.904, 2.225, 20.235], [2.84, 0.52, 20.993], [2.374, 0.239, 16.486], [7.922, 2.232, 23.881], [3.83, 7.485, 24.311], [5.261, 3.987, 22.775], [4.59, 3.715, 18.872], [6.868, 5.791, 20.172], [1.427, 2.229, 22.312], [4.145, 2.236, 22.496], [7.038, 9.182, 16.51], [4.142, -0.267, 17.382], [5.399, 5.714, 18.752], [5.26, 7.489, 22.773], [5.262, 0.487, 22.775], [2.823, 7.466, 20.37], [1.386, 7.486, 24.272], [9.069, 3.982, 24.312], [2.806, 5.981, 18.366], [10.516, 7.485, 22.797], [10.119, 0.746, 16.942], [0.441, 9.111, 18.721], [3.545, 9.726, 19.298], [1.386, 0.486, 24.272], [9.072, 0.481, 24.313], [0.422, 3.913, 20.49], [9.4, 5.734, 22.502], [3.829, 3.986, 24.31], [10.041, 0.82, 14.16], [5.5, 7.718, 13.026], [1.569, 6.936, 17.06], [4.063, 3.813, 16.944], [7.945, 0.578, 13.177], [6.036, 6.541, 14.43], [2.655, 6.716, 15.265], [9.96, 8.3, 15.856], [6.314, 1.667, 16.174], [9.472, 9.027, 9.65], [7.665, 5.379, 14.482], [3.79, 1.676, 19.222], [9.339, 0.391, 13.126], [9.87, 7.108, 16.663], [7.042, -0.067, 12.371], [9.532, 7.512, 19.019], [0.769, 8.575, 15.594], [5.049, 9.354, 15.81], [9.148, 2.069, 15.371], [6.164, 2.882, 15.474], [7.954, 0.369, 20.276], [8.515, 4.663, 13.607], [3.962, 0.479, 20.08], [1.094, 2.291, 15.575], [8.361, 5.708, 16.438], [5.487, 7.546, 20.592], [3.117, 8.279, 17.274], [9.018, 3.495, 13.963], [2.72, 8.887, 15.127], [1.291, 1.985, 18.304], [5.765, -0.184, 12.816]]}, "run_times": ["melt and quench of 2 cells with the learned potential PET-MAD, 64 runs (174 atoms): 3,039 to 5,379 s each on 4 vCPUs (AMD EPYC).", "r²SCAN relaxation, 127 runs (174 atoms): 98 to 826 s each on 16 vCPUs (AMD EPYC, Intel Xeon).", "HSE06 single point, 4 runs (174 atoms): 584 to 919 s each on 16 vCPUs (AMD EPYC, Intel Xeon)."]}